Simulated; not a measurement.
{"formula": "Ta2O5", "space_group": "Pmmn", "property": "electronic permittivity and Born charges", "method": {"name": "HSE06 perturbation theory, with the ions held, on the structure from r²SCAN", "program": "dft", "known_error": "In our tests of HSE06 on 19 crystals without moments, the electronic permittivity was typically 2% from the measured one, and at worst 35% too low."}, "notes": ["The indices and the reflectance, at normal incidence, hold well below the gap and above the vibrations, and the polarisability is by Clausius and Mossotti's relation. A single permittivity is a mean over directions, and the single index and the reflectance follow from the mean electronic permittivity. The principal indices are listed lowest first, and the birefringence is their spread.", "Tensors have x along a and y in the plane of a and b, and a Born tensor is that of the atom at its site's listed position, with a row for each direction of the field. An element's sites are numbered in the structure's order.", "The structure's stability wasn't tested in HSE06.", "The values leave out spin–orbit coupling.", "The remaining notes are on the crystal's structure and ground state.", "The gap in r²SCAN is typically 20 to 30% too narrow, by our tests."], "caution": "The crystal's structure or ground state is in some doubt; see the notes after the results.", "values": {"electronic_permittivity": 4.36, "refractive_index": 2.09, "principal_refractive_indices": [1.99, 2.014, 2.249], "birefringence": 0.259, "reflectance_below_the_gap": 0.124, "electronic_polarisability_Å3_per_formula_unit": 12.2, "electronic_permittivity_tensor": [[3.96, 0, 0], [0, 4.06, 0], [0, 0, 5.06]], "born_charges_e": [{"site": "Ta", "mean": 7.42, "tensor": [[6.55, 0, 0], [0, 6.82, -0.16], [0, -0.03, 8.89]]}, {"site": "O1", "mean": -2.82, "tensor": [[-0.81, 0, 0], [0, -6.34, 0], [0, 0, -1.29]]}, {"site": "O2", "mean": -3.11, "tensor": [[-1.23, 0, 0], [0, -1.22, 0.12], [0, 0.04, -6.88]]}, {"site": "O3", "mean": -2.9, "tensor": [[-4.91, 0, 0], [0, -2.43, 0.12], [0, 0.09, -1.36]]}]}, "measured": ["Measured on Ta2O5 (phase not stated): electronic permittivity 4.84 (refractive index squared).", "Measured on Ta2O5 (phase not stated): refractive index 2.24 (single crystal, at 514.5 nm).", "Measured on Ta2O5 (phase not stated): refractive index 2.28 (at 400 nm)."], "structure": {"origin_choice": 2, "cell": {"a": 3.837, "b": 13.004, "c": 3.876}, "sites": [["Ta", "4e", 0.25, 0.1041, 0.0299], ["O", "2a", 0.25, 0.25, 0.0062], ["O", "4e", 0.25, 0.1008, 0.5095], ["O", "4e", 0.25, 0.5649, 0.9973]], "relaxed_in": "r²SCAN", "starting_structure": "a calculated one from the Materials Project"}, "ground_state": {"method": "r²SCAN", "program": "dft", "energy_above_hull_meV_per_atom": 14, "magnetic_order": "none"}, "notes_on_the_results": {"notes": ["The remaining notes are on the crystal's structure and ground state.", "The crystal lies 14 meV per atom above another structure of this formula, one built by analogy with a form of Nb₂O₅, in space group C2/c."]}, "run_times": {"this_property": ["HSE06 single point (14 atoms, 16 k-points): 12 s on 16 vCPUs (AMD EPYC).", "HSE06 DFPT permittivity and Born charges with their ground state (14 atoms, 16 k-points, 128-point k-mesh for the field's response in a reduced basis, 9-point k-mesh for the exact exchange in that response): 31 min on 16 vCPUs (AMD EPYC).", "Together these used 8.4 vCPU-hours."]}}